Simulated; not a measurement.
{"formula": "Ag2Ta4O11", "space_group": "R-3c", "property": "point defect", "of": {"defect": "O vacancy", "site": ["O", "36f", 0.0347, 0.2768, 0.531]}, "method": {"name": "HSE06 supercell at one k-point, with the atoms held where r²SCAN left them after a search in PBEsol, and corrected for its size", "program": "VASP 6.6.1, with our DFT code for the band gap and the permittivities, and pydefect 0.10.1 for the correction", "known_error": "Seven anion vacancies' levels were 0.5 eV from measured ones on average."}, "notes": ["Charges from +2 to 0 were calculated, in a supercell of 102 atoms whose images lie 10.8 Å apart. There, at one mean-value k-point, away from Γ, VASP relaxed nine defect structures with PBEsol, and then, with r²SCAN, the best at each charge that the defect held. A relaxation stops, often at its first step in the second functional, once it is predicted to gain under 4 meV more in the first or 8 meV in the second, and that gain is counted. One that runs out of steps may have up to 50 meV left. The size correction (after Kumagai and Oba) uses a static permittivity of 59 to 107 by axis. Of three sites it is on the one that is lowest at a charge of +2, by 0.19 and 0.25 eV in PBEsol. Its other charges were started only there, and on another site its levels may differ.", "Only the nearest neighbours are listed, so longer bonds may be left out.", "In such a compound of Ta, HSE06's gap may be too wide as well as too narrow, and the levels' depths err with it.", "The remaining notes are on the crystal's structure and ground state.", "r²SCAN puts Cu's and Ag's filled d levels too high, so such a compound's gap is typically 0.8 to 1.5 eV too narrow, and can close."], "caution": "Some of these results are doubtful; see the notes after them.", "structure": {"cell": {"a": 6.213, "c": 36.957}, "sites": [["Ag", "12c", 0, 0, 0.1707], ["Ta", "6b", 0, 0, 0], ["Ta", "18e", 0.3635, 0, 0.25], ["O", "12c", 0, 0, 0.0932], ["O", "18e", 0.752, 0, 0.25], ["O", "36f", 0.0347, 0.2768, 0.531]], "relaxed_in": "r²SCAN", "starting_structure": "a calculated one from the Materials Project"}, "values": {"host_band_gap_eV": 4.13, "stable_charges": [2, 0], "further_charges_may_be_stable": true, "transition_levels": [{"charges": "+2/0", "above_valence_band_eV": 2.86, "below_conduction_band_eV": 1.27}]}, "ground_state": {"method": "r²SCAN", "program": "our DFT code", "energy_above_hull_meV_per_atom": 0, "magnetic_order": "none"}, "notes_on_the_results": {"notes": ["VASP then ran HSE06 on three of the defect's structures and on the perfect cell, with the atoms held. Those are the states that were stable in r²SCAN or might become so, and the hybrid hasn't tested any other charge. The valence-band top is the perfect cell's highest level, moved by r²SCAN's step from its k-point to the true top, and the gap of 4.1 eV is HSE06's by our DFT code. These values leave out spin–orbit coupling, which narrows the ground state's gap by 0.04 eV.", "As the Fermi level rises through the gap, the defect's charge goes from +2 to 0. (+2/0) lies 2.86 eV above the valence-band top and 1.27 eV below the conduction-band bottom. It takes more than one electron at once (negative U), and there the charge +1 lies 0.18 eV higher. No negative state was found to be stable in the gap.", "Counting from the valence-band top, the study from r²SCAN's energies, in the same gap, has (+2/0) at 2.76 eV.", "At a charge of +2, its 2 nearest Ta (at first 1.98 Å away) move about 0.3 Å outwards. At a charge of 0, one Ag atom nearby moves 1.3 Å towards the site, and then has 5 O at 2.58 to 3.10 Å, 1 Ag at 2.64 Å and 2 Ta at 2.87 to 2.90 Å.", "No run was made at a negative charge, since the search stops where PBEsol shows no level of the defect's own for more electrons, so such a state isn't ruled out."]}, "run_times": {"this_property": ["Our DFT code, r²SCAN single point (34 atoms, 32 k-points): 22 s on 4 vCPUs (Intel Xeon Platinum 8259CL).", "Our DFT code, HSE06 single point with band energies (34 atoms, 32 k-points, bands at 2 k-points): 96 s on 16 vCPUs (AMD EPYC).", "Our DFT code, r²SCAN single point with band energies (34 atoms, 50 k-points, bands at 4 k-points): 31 s on 4 vCPUs (Intel Xeon Platinum 8124M).", "Our DFT code, r²SCAN DFPT Γ-point phonons, permittivity and Born charges with their ground state (34 atoms, 49 k-points, further k-points of its own for the field's response): 2.8 min on 16 vCPUs (AMD EPYC).", "pydefect, finite-size charge corrections, 11 runs: 2 to 3 s each on 4 vCPUs, summing to 25 s.", "Its runs, timed or not, include those on the perfect crystal, and the semilocal search for the defect's structures."]}}